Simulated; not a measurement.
{"formula": "Mn2TiAl", "space_group": "P4/mmm", "property": "Bader charges", "method": {"name": "r²SCAN, with Bader's analysis of the density", "program": "our DFT code", "known_error": "In our tests on over 100 crystals, our DFT code's and VASP's mean charges of an element differed by 0.01 e in the median, and by about 0.3 e at most, in perchlorates, where our DFT code's match a calculation with all the electrons."}, "notes": ["A Bader charge is not an oxidation state: in a salt it's usually smaller, and in an alloy it also counts how the atoms share the space.", "Our own script averages the atoms' charges, and gives any maximum of the density on a bond between two like atoms of a non-metal or metalloid to those atoms.", "Electrons between the atoms, as in an electride, count as an atom's unless the density has a maximum there.", "The remaining notes are on the crystal's structure and ground state.", "r²SCAN can give a metal moments that are too large, or that the real one lacks, and can choose the wrong order.", "r²SCAN's large moments on Mn made several metals' volumes over 5% too large in our tests."], "caution": "The crystal's structure or ground state is in some doubt; see the notes after the results.", "values": {"mean_charges_e": {"Mn": -0.65, "Ti": 1.06, "Al": 0.23}, "mean_basin_volumes_Å3": {"Mn": 16.9, "Ti": 11.1, "Al": 14.0}}, "structure": {"cell": {"a": 3.192, "c": 5.785}, "sites": [["Mn", "2g", 0, 0, 0.2486], ["Ti", "1c", 0.5, 0.5, 0], ["Al", "1d", 0.5, 0.5, 0.5]], "relaxed_in": "r²SCAN", "starting_structure": "a calculated one from the Open Quantum Materials Database"}, "ground_state": {"method": "r²SCAN", "program": "our DFT code", "energy_above_hull_meV_per_atom": 17, "magnetic_order": "antiferromagnetic"}, "notes_on_the_results": {"notes": ["The remaining notes are on the crystal's structure and ground state.", "The crystal lies 17 meV per atom above another structure of this formula, one from the Materials Project in space group Fm-3m.", "Against the structure on which the magnetic orders were first compared, the lowest one's relaxation strains the crystal by up to 3.1%."]}, "run_times": {"this_property": ["Our DFT code, r²SCAN single point with Bader charges (8 atoms, 1,800 k-points, spin-polarised): 39 s on 16 vCPUs (Intel Xeon)."]}}